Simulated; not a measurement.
{"formula": "BaAgGa11", "space_group": "C2/m", "property": "Bader charges", "method": {"name": "r²SCAN, with Bader's analysis of the density", "program": "our DFT code", "known_error": "In our tests on over 100 crystals, our DFT code's and VASP's mean charges of an element differed by 0.01 e in the median, and by about 0.3 e at most, in perchlorates, where our DFT code's match a calculation with all the electrons."}, "notes": ["Sites are numbered by element in the order of the structure's list, and are given only where an element's atoms differ by 0.05 e or more.", "A Bader charge is not an oxidation state: in a salt it's usually smaller, and in an alloy it also counts how the atoms share the space.", "Our own script averages the atoms' charges, and gives any maximum of the density on a bond between two like atoms of a non-metal or metalloid to those atoms.", "Electrons between the atoms, as in an electride, count as an atom's unless the density has a maximum there."], "structure": {"cell": {"a": 5.301, "b": 12.711, "c": 8.118, "beta": 109.39}, "sites": [["Ba", "2a", 0, 0, 0], ["Ag", "2d", 0, 0.5, 0.5], ["Ga", "2c", 0, 0, 0.5], ["Ga", "4e", 0.25, 0.25, 0], ["Ga", "8j", 0.1263, 0.3839, 0.2422], ["Ga", "8j", 0.1864, 0.179, 0.3654]], "relaxed_in": "r²SCAN", "starting_structure": "a calculated one from the Alexandria database"}, "values": {"mean_charges_e": {"Ba": 1.22, "Ag": -0.38, "Ga": -0.08}, "charges_of_unlike_sites_e": {"Ga1": -0.04, "Ga2": -0.09, "Ga3": -0.14, "Ga4": -0.01}, "mean_basin_volumes_Å3": {"Ba": 26.5, "Ag": 19.2, "Ga": 19.3}}, "ground_state": {"method": "r²SCAN", "program": "our DFT code", "energy_above_hull_meV_per_atom": 128, "magnetic_order": "none"}, "run_times": {"this_property": ["Our DFT code, r²SCAN single point with Bader charges (13 atoms, 360 k-points): 20 s on 16 vCPUs (AMD EPYC)."]}}